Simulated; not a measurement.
{"formula": "BaTbMn2O5", "space_group": "P4/nmm", "property": "band gap", "method": {"name": "HSE06, without phonons or spin–orbit coupling", "program": "our DFT code", "known_error": "In our tests on 44 magnetic insulators of 3d metals, HSE06 missed the measured gap, mostly an edge of absorption, by 0.7 eV on average, and was usually too wide."}, "notes": ["HSE06's band edges were sought on its k-mesh, at points where the ground state's bands lie at or near their edges, and where its own levels pointed to a narrower gap. So a place that symmetry doesn't fix is usually taken from those bands, and is only rough.", "Real 4f levels can lie within the gap, and absorb light below it.", "HSE06 can hold up moments and open a false gap in a compound that is really a metal, as many with one d electron or a mixed valence are.", "Coordinates of k are in the reciprocal axes of the conventional cell.", "The remaining notes are on the crystal's structure and ground state.", "Tb is calculated as trivalent, with its 4f electrons held in the core, so their moment and levels are left out. Its PAW file is pslibrary's, regenerated with an added f projector that was set by agreement with VASP.", "r²SCAN+U can choose the wrong magnetic order, or give one to a crystal that really has none."], "caution": "The crystal's structure or ground state is in some doubt; see the notes after the results.", "values": {"band_gap_eV": 0.83, "gap_type": "indirect", "valence_top_at": "X", "conduction_bottom_at": "M", "least_direct_gap_eV": 1.94, "least_direct_gap_at": "near k = (0.5, 0.33, 0)", "sizes_of_the_largest_moments_within_atomic_spheres_μB": {"Mn": 3.93}}, "structure": {"origin_choice": 2, "cell": {"a": 5.571, "c": 7.615}, "sites": [["Ba", "2a", 0.75, 0.25, 0], ["Tb", "2b", 0.75, 0.25, 0.5], ["Mn", "2c", 0.25, 0.25, 0.2602], ["Mn", "2c", 0.25, 0.25, 0.7259], ["O", "2c", 0.25, 0.25, 0.9953], ["O", "8j", 0.0063, 0.0063, 0.685]], "relaxed_in": "r²SCAN+U (U = 1.7 eV on Mn)", "starting_structure": "a calculated one from the Materials Project"}, "ground_state": {"method": "r²SCAN+U", "program": "our DFT code", "energy_above_hull_meV_per_atom": 0, "band_gap_eV": 0.0, "magnetic_order_without_4f_moments": "antiferromagnetic", "kind_of_order_is_decided_in_this_method": false}, "notes_on_the_results": {"notes": ["The structure was relaxed as a metal's, since r²SCAN+U leaves it no gap.", "The remaining notes are on the crystal's structure and ground state.", "The Mn ions lie on a symmetry axis and, by a rough count from the net moment, may have their d level partly filled, and no run started from a Jahn–Teller distortion that alternates from ion to ion. So r²SCAN+U could have missed a gap that needs such a distortion, or an order of the orbitals or charges.", "The crystal comes out as a metal with its U, which suits insulators: a U favours moments, and an order of charges or orbitals that would open a gap can be missed."]}, "run_times": {"this_property": ["Our DFT code, HSE06 single point with band energies, 6 runs (18 atoms, 64 k-points, spin-polarised): from 3.8 min (bands at 1 k-point) to 12 min (bands at 8 k-points) on 16 vCPUs (AMD EPYC), summing to 43 min.", "Our DFT code, PBEsol+U single point, 2 runs (18 atoms, 18 k-points, spin-polarised): 18 s each on 4 vCPUs (AMD EPYC).", "Our DFT code, PBEsol+U search for the lowest filling of the orbitals (18 atoms, 18 k-points, spin-polarised, light settings): 13 s on 4 vCPUs (AMD EPYC).", "Together these used 11 vCPU-hours."]}}